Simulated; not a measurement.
{"formula": "ScZr2Au6", "space_group": "C2/m", "property": "relaxed structure and formation energy", "method": {"name": "r²SCAN", "program": "our DFT code", "known_error": "On alloys and other crystals with few anions or none in our tests, it missed measured formation enthalpies by 0.05 eV per atom and volumes by 1.5% on average. Its competing phases and elements may have used any of our builds. Put on one zero, their energies agreed within 0.13 meV per atom in nine of ten, but about one magnetic run in fifty ended in another state."}, "notes": ["A learned potential took the relaxation's first steps, and DFT finished it. No distortion of lower symmetry was looked for, except any that an order of spins or orbitals brings, so the crystal may be unstable against one.", "The values with spin–orbit coupling rest on a further run, with no atom moved. All the others leave it out. In our tests on six compounds, our DFT code and VASP differed by 0.01 eV per atom on average in the coupling's effect on the formation energy.", "The hull is built from a list of measured and predicted phases of these elements, in the same method. Most of those were relaxed by a learned potential and then loosely by DFT, which in a few left the potential's cell as it was.", "In our tests the cohesive energies of 22 transition metals missed by 0.4 eV per atom on average, and a compound carries its elements' errors in proportion.", "The states at the Fermi level are averaged over about 0.1 eV.", "A label such as Au1 counts that element's sites, in the structure's order.", "The formation energy is relative to hcp Sc (ferromagnetic in r²SCAN, unlike the real metal; the moments lower that metal by about 40 meV per Sc atom), ω-Zr (lower in r²SCAN than its usual form) and fcc Au.", "Our list of phases has no other structure of this formula, so none was compared."], "values": {"formation_energy_eV_per_atom": -0.677, "energy_above_hull_meV_per_atom": 47, "cohesive_energy_eV_per_atom": 4.67, "band_gap_eV": 0.0, "states_at_fermi_level_per_eV_per_atom": 0.36, "unenhanced_sommerfeld_coefficient_mJ_per_K2_per_mol_of_atoms": 0.85, "density_g_per_cm3": 13.83, "volume_Å3_per_atom": 18.8, "magnetic_order": "none", "formation_energy_with_spin_orbit_eV_per_atom": -0.705, "band_gap_with_spin_orbit_eV": 0.0, "states_at_fermi_level_with_spin_orbit_per_eV_per_atom": 0.36, "dimensions_of_bonding": 3, "is_polar": false, "nearest_neighbours_Å": {"Sc–Au": 2.87, "Au–Au": 2.88, "Zr–Au": 2.88}, "neighbours": {"Sc": "10 Au (2 at 2.87, 4 at 2.91 and 4 at 2.93 Å) and 4 Zr at 3.57 Å", "Zr": "10 Au at 2.88 to 3.03 Å, 2 Sc at 3.57 Å and 2 Zr at 3.66 Å", "Au1": "3 Sc (1 at 2.87 and 2 at 2.91 Å), 5 Au at 2.88 to 2.95 Å and 2 Zr at 2.93 Å", "Au2": "5 Au at 2.88 to 3.01 Å, 4 Zr at 2.88 to 3.03 Å and 1 Sc at 2.93 Å"}, "lowest_mixture_of_other_formulas": [{"formula": "ScZrAu4", "space_group": "P4/mmm", "share_of_atoms": 0.667, "formation_energy_eV_per_atom": -0.766, "structure_is_from": "OQMD"}, {"formula": "ZrAu2", "space_group": "I4/mmm", "share_of_atoms": 0.333, "formation_energy_eV_per_atom": -0.637, "structure_is_from": "the Materials Project"}], "energy_above_that_mixture_meV_per_atom": 47}, "structure": {"cell": {"a": 5.006, "b": 15.526, "c": 5.009, "beta": 119.64}, "sites": [["Sc", "2a", 0, 0, 0], ["Zr", "4h", 0, 0.1642, 0.5], ["Au", "4i", 0.3311, 0, 0.6685], ["Au", "8j", 0.1693, 0.3353, 0.8353]], "relaxed_in": "r²SCAN", "before_relaxation": {"source": "a calculated one from the Alexandria database", "space_group": "C2/m", "cell": {"a": 5.056, "b": 15.608, "c": 5.051, "beta": 119.62}, "sites": [["Sc", "2a", 0, 0, 0], ["Zr", "4h", 0, 0.1649, 0.5], ["Au", "4i", 0.3298, 0, 0.6682], ["Au", "8j", 0.1697, 0.3355, 0.8354]]}}, "notes_on_the_results": {"notes": ["No lower state came from starting with parallel or opposed spins."]}, "run_times": {"relaxation_and_ground_state": ["The learned potential PET-MAD, first guess at the structure, which DFT may not use (9 atoms): 13 s on 4 vCPUs (AMD EPYC).", "Our DFT code, r²SCAN single point, 2 runs (9 atoms): 14 s (60 k-points, spin-polarised) and 14 s (192 k-points, light settings) on 4 vCPUs (AMD EPYC).", "Our DFT code, r²SCAN single point, 9 runs: from 7 s (9 atoms, 192 k-points, spin-polarised, light settings) to 20 s (18 atoms, 96 k-points, spin-polarised, light settings) on 16 vCPUs (AMD EPYC), summing to 2.0 min.", "Our DFT code, r²SCAN relaxation (9 atoms, 240 k-points, 5 steps): 13 s on 16 vCPUs (AMD EPYC).", "Our DFT code, r²SCAN single point with band energies (9 atoms, 320 k-points, bands at 432 k-points): 16 s on 16 vCPUs (AMD EPYC).", "Our DFT code, r²SCAN single point with density of states (9 atoms, 120 k-points, 960-point k-mesh for the density of states): 13 s on 16 vCPUs (AMD EPYC).", "Our DFT code, r²SCAN+SOC single point with density of states (9 atoms, 120 k-points, 960-point k-mesh for the density of states): 84 s on 16 vCPUs (AMD EPYC).", "Together these used 69 vCPU-minutes."]}}